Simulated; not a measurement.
{"formula": "Sn", "space_group": "I4_1/amd", "property": "orbital make-up of the electronic states", "method": {"name": "r²SCAN, with Löwdin's projections of the states", "program": "our DFT code", "known_error": "In our tests on 61 crystals, our DFT code and VASP agreed within 0.05 eV on a centre and 1 point on a share nine times in ten, but another choice of orbitals often changes a share by 10 to 60% of itself, and typically moves a centre by 0.1 eV, or by 0.3 for an early metal's d and 0.7 for a metal's p."}, "notes": ["Our DFT code projects the states on free atoms' orbitals, made orthogonal by Löwdin's method, and our own script averages over energy, so counts and shares are approximate.", "A shell's centre is the mean energy of the middle 80% of its filled states, over all its element's atoms, and its marks are the means around their 10% and 90% points. Its count includes its share of the bonds, so a formally empty shell has one too.", "Energies are from the Fermi level, and states are counted down to −17 eV. A shell may have gaps between its marks, so its centre is a mean and needn't be a level. Weight in a distant band can pull a mark far out, and the centre too.", "Densities of states are of both spins, and are converged to about 5%, except beside narrow peaks and in dips. Those at the Fermi level are averaged over about 0.1 eV, so beside a steep edge they take in its tail.", "The rest of the states lies in shells that aren't named, such as most elements' outer s, or in no orbital, as between the atoms.", "These states are calculated without spin–orbit coupling, which would split Sn 5p.", "The remaining notes are on the crystal's structure and ground state.", "A crystal with this formula and space group has been made, but this one began from another, predicted structure, and needn't have the same arrangement of atoms.", "r²SCAN puts grey tin, the reference for Sn, about 0.1 eV per atom too far below white tin, the metal (against the real difference in Mehl et al., arXiv:2010.07168). So a metal's formation energy can be about 0.1 eV too high for each Sn atom, as our fit to measured intermetallics also finds, with a wide scatter. That changes its energy above the hull only where elemental Sn is a competing phase."], "caution": "The crystal's structure or ground state is in some doubt; see the notes after the results.", "values": {"filled_shells": {"Sn 5s": {"electrons_per_atom": 1.6, "centre_eV": -6.88, "lower_mark_eV": -10.0, "upper_mark_eV": -2.2}, "Sn 5p": {"electrons_per_atom": 2.4, "centre_eV": -3.23, "lower_mark_eV": -8.3, "upper_mark_eV": -0.6}}, "states_at_the_fermi_level_per_eV_per_atom": 0.57, "mean_states_per_eV_per_atom_in_ranges_from_the_fermi_level": {"−1.5 to 0 eV": 0.5, "−0.3 to 0 eV": 0.55, "0 to 0.3 eV": 0.58, "0 to 1.5 eV": 0.57}, "shares_at_the_fermi_level_percent": {"Sn 5p": 82, "Sn 5s": 15, "the rest": 3}, "states_at_the_fermi_level_per_eV_per_atom_of_its_element": {"Sn 5s": 0.084, "Sn 5p": 0.47}}, "structure": {"origin_choice": 2, "cell": {"a": 8.507, "c": 3.135}, "sites": [["Sn", "8c", 0, 0, 0]], "relaxed_in": "r²SCAN", "starting_structure": "a calculated one from the Open Quantum Materials Database"}, "ground_state": {"method": "r²SCAN", "program": "our DFT code", "energy_above_hull_meV_per_atom": 227, "magnetic_order": "none"}, "notes_on_the_results": {"notes": ["Within 1.5 eV of the Fermi level the density of states, per eV and atom and averaged over about 0.1 eV, is highest (0.67) at +0.45 eV. Within 1.5 eV of the Fermi level it is lowest (0.47) at −0.65 eV.", "The remaining notes are on the crystal's structure and ground state.", "Another structure of this formula, a measured one (COD 9008568) in space group Fd-3m, lies 227 meV per atom below the crystal."]}, "run_times": {"this_property": ["Our DFT code, r²SCAN single point with density of states (4 atoms, 12×12×12 k-mesh, 22×22×22 k-mesh for the density of states): 12 s on 16 vCPUs (AMD EPYC)."]}}